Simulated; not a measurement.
{"formula": "Te", "space_group": "P3_121", "property": "point defect", "of": {"defect": "N on Te's site"}, "method": {"name": "DD-RSH-CAM supercell at one k-point, with the atoms relaxed from where r²SCAN+rVV10 left them after a search in PBEsol, and corrected for its size, with r²SCAN+rVV10's changes of energy in a larger supercell of 117 atoms", "program": "VASP 6.6.1, with our DFT code for the band gap and the permittivities, and pydefect 0.10.1 for the correction", "known_error": "Four deep acceptors' levels were 0.4 to 1.2 eV deeper than measured; those tests had no larger supercell and no relaxation in the hybrid."}, "notes": ["Only the nearest neighbours are listed, so longer bonds may be left out.", "A shallow level's depth isn't the hybrid's own, since the model takes its mass and permittivity from the study in r²SCAN.", "The remaining notes are on the crystal's structure and ground state.", "The ground state's two gaps alone don't show whether spin–orbit coupling has inverted the bands.", "With spin–orbit coupling a gap in r²SCAN+rVV10 is usually too narrow, unless the bands are inverted, so it needn't be nearer the real one than the gap without."], "caution": "Some of these results are doubtful; see the notes after them.", "structure": {"cell": {"a": 4.466, "c": 5.949}, "sites": [["Te", "3a", 0.2649, 0, "1/3"]], "relaxed_in": "r²SCAN+rVV10", "starting_structure": "a measured one from the Crystallography Open Database"}, "values": {"host_band_gap_eV": 0.45, "stable_charges": [0, -1], "transition_levels": [{"charges": "0/-1", "above_valence_band_eV": 0.0, "below_conduction_band_eV": 0.45, "kind": "shallow acceptor"}]}, "ground_state": {"method": "r²SCAN+rVV10", "program": "our DFT code", "energy_above_hull_meV_per_atom": 0, "magnetic_order": "none"}, "notes_on_the_results": {"notes": ["Charges from +1 to −1 were calculated, in a supercell of 54 atoms whose images lie 13.4 Å apart. There, at one mean-value k-point, away from Γ, VASP relaxed eleven defect structures with PBEsol, and then, with r²SCAN+rVV10, the best at each charge that the defect held. A relaxation stops, often at its first step in the second functional, once it is predicted to gain under 4 meV more in the first or 8 meV in the second, and that gain is counted. One that runs out of steps may have up to 50 meV left. The size correction (after Kumagai and Oba) uses a static permittivity of 38 to 54 by axis. Across a direct gap of only 0.34 eV that permittivity may be too large, and so the correction too small.", "VASP then relaxed the perfect cell and three of the defect's structures in DD-RSH-CAM, on the same lattice but without dispersion forces. The perfect cell's atoms moved by up to 0.01 Å, which gained 0.04 eV, and the defect's structures were given the same moves beforehand. The valence-band top is the perfect cell's highest level, moved by r²SCAN's step from its k-point to the true top. The gap of 0.45 eV is DD-RSH-CAM's by our DFT code on r²SCAN's structure, plus the 0.04 eV by which relaxing widened it at the cell's k-point. These values leave out spin–orbit coupling, which narrows the ground state's gap by 0.18 eV. DD-RSH-CAM's share of exact exchange falls from 100% at short range to 3% at long range, which is the inverse of the crystal's electronic permittivity, and is half way between at 0.4 Å.", "With r²SCAN+rVV10, VASP also relaxed the states that are stable or nearly so in a larger supercell, of 117 atoms whose images lie 17.2 Å apart, and corrected them likewise. That changed their energies by −0.11 eV at +1, −0.06 eV at 0 and −0.07 eV at −1. DD-RSH-CAM wasn't run in that cell, and its energies at those charges are given the same changes.", "As the Fermi level rises through the gap, the defect's charge goes from 0 to −1. (0/−1) is shallow: no deeper state of its hole was found, and a hydrogen-like model with a calculated band mass of 0.28 free-electron masses binds it by under 0.01 eV. No positive state was found to be stable in the gap (though the crossing (+1/−1) lies only 0.09 eV inside the valence band).", "Counting from the valence-band top, the study from r²SCAN+rVV10's energies, in HSE06's gap of 0.6 eV, has (0/−1) shallow, under 0.01 eV from the valence-band top by a hydrogen-like model.", "At a charge of −1, it has 2 Te at 1.99 Å, where Te had 2 Te at 2.84 Å, and lies 0.7 Å off the site.", "At a charge of +1 it can rearrange, but the best such structure that was found misses being stable by 0.18 eV where it comes nearest: it has 2 Te at 1.97 to 2.01 Å, where Te had 2 Te at 2.84 Å, and lies 1.4 Å off the site, and one Te atom has moved 0.8 Å towards the defect's site.", "The defect's own relaxation in DD-RSH-CAM gained 0.05 eV at +1, 0.03 eV at 0 and 0.03 eV at −1.", "The remaining notes are on the crystal's structure and ground state.", "Learned potentials relaxed some other structures of this formula and put them higher, and DFT didn't calculate them, so one may still be lower.", "In r²SCAN+rVV10, a gap as narrow as this crystal's is often half the real one, or less."]}, "run_times": {"this_property": ["Our DFT code, r²SCAN DFPT permittivity and Born charges with their ground state (3 atoms, 525 k-points, 972-point k-mesh for the density and further k-points of its own for the field's response): 2.1 min on 4 vCPUs (Intel Xeon 6975P-C).", "Our DFT code, RPA@r²SCAN dielectric matrix at one q-point with its ground state (3 atoms, 9 k-points, 922 empty bands, 150 eV screening cutoff): 13 s on 16 vCPUs (AMD EPYC).", "Our DFT code, DD-RSH-CAM single point (3 atoms, 144 k-points): 19 s on 16 vCPUs (AMD EPYC).", "Our DFT code, DD-RSH-CAM's screened stand-in single point with band energies (3 atoms, 144 k-points, bands at 3 k-points): 31 s on 16 vCPUs (AMD EPYC).", "Our DFT code, r²SCAN single point, 2 runs (3 atoms): 4 s (100 k-points) and 4 s (525 k-points) on 4 vCPUs.", "Our DFT code, r²SCAN single point with band energies, 5 runs (3 atoms): from 6 s (288 k-points, bands at 14 k-points) to 12 s (288 k-points, bands at 132 k-points) on 4 vCPUs, summing to 43 s.", "Our DFT code, HSE06 single point with band energies (3 atoms, 144 k-points, bands at 3 k-points): 27 s on 16 vCPUs (AMD EPYC).", "Our DFT code, r²SCAN DFPT Γ-point phonons, permittivity and Born charges with their ground state (3 atoms, 525 k-points, 972-point k-mesh for the density and further k-points of its own for the field's response): 2.9 min on 4 vCPUs (Intel Xeon Platinum 8259CL).", "pydefect, finite-size charge corrections, 14 runs: 2 to 3 s each on 4 vCPUs, summing to 31 s.", "Its runs, timed or not, include those on the perfect crystal, and the semilocal search for the defect's structures."]}}